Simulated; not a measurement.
{"formula": "Co6ZnGa5", "space_group": "Cmmm", "property": "Bader charges", "method": {"name": "r²SCAN, with Bader's analysis of the density", "program": "our DFT code", "known_error": "In our tests on over 100 crystals, our DFT code's and VASP's mean charges of an element differed by 0.01 e in the median, and by about 0.3 e at most, in perchlorates, where our DFT code's match a calculation with all the electrons."}, "notes": ["A Bader charge is not an oxidation state: in a salt it's usually smaller, and in an alloy it also counts how the atoms share the space.", "Our own script averages the atoms' charges, and gives any maximum of the density on a bond between two like atoms of a non-metal or metalloid to those atoms.", "Electrons between the atoms, as in an electride, count as an atom's unless the density has a maximum there.", "The remaining notes are on the crystal's structure and ground state.", "r²SCAN puts the magnetic metals Cr, Fe and Co too low in energy beside many of their compounds, so one that has been made can seem unstable, most of all where that element is among its competing phases.", "r²SCAN can give a metal moments that are too large, or that the real one lacks, and can choose the wrong order."], "values": {"mean_charges_e": {"Co": -0.29, "Zn": 0.25, "Ga": 0.3}, "mean_basin_volumes_Å3": {"Co": 11.9, "Zn": 10.8, "Ga": 11.5}}, "structure": {"cell": {"a": 3.984, "b": 11.957, "c": 5.876}, "sites": [["Co", "4k", 0, 0, 0.2551], ["Co", "8n", 0, 0.3317, 0.2506], ["Zn", "2b", 0.5, 0, 0], ["Ga", "2c", 0.5, 0, 0.5], ["Ga", "4i", 0, 0.1636, 0], ["Ga", "4j", 0, 0.1669, 0.5]], "relaxed_in": "r²SCAN", "starting_structure": "a calculated one from the Alexandria database"}, "ground_state": {"method": "r²SCAN", "program": "our DFT code", "energy_above_hull_meV_per_atom": 4, "magnetic_order": "antiferromagnetic"}, "run_times": {"this_property": ["Our DFT code, r²SCAN single point with Bader charges (24 atoms, 400 k-points, spin-polarised): 2.6 min on 16 vCPUs (AMD EPYC)."]}}